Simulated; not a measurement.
{"film": "Ni", "face": "Ni(111)", "precursor": "Ni(Me-amd)2", "co_reactants": ["H2O"], "abbreviations": {"HMe-amd": "N,N'-dimethylacetamidine, C4H10N2", "Me-amd": "N,N'-dimethylacetamidinate, C4H9N2"}, "about": "A calculated cycle of thermal atomic layer deposition (ALD), in growth on one face of the film itself, so it says nothing of nucleation on another material. Its values are calculated, and use a measurement only where they say so. The precursor and the process may never have been tried, and volatility wasn't calculated. * marks an adsorbed species, (g) a gas and (s) a solid. Formulas show which atoms are joined, and no multiple bonds.", "caveat": "In rev-vdW-DF2's tests of this slab with Cl, CO and an adatom, a finer k-mesh than the energies' moved an energy of adsorption by up to 0.01 eV (0.8%), a wider cell (where the site was the same) by 0.007 eV (0.4%), and more held layers by 0.01 eV (0.6%), where the percentages are of those energies' mean size. r²SCAN+rVV10 makes the clean slab a stronger magnet than rev-vdW-DF2 does (0.81 μB an atom against 0.65), and can stand apart on it: counted from CH₄ and H₂, it puts a C atom 0.48 eV higher, against at most 0.13 on the pure metals without spin.", "series": ["Thermal ALD on Ni(111) with H2O, in which the metal's precursor changes", "Thermal ALD on Ni(111) from Ni(Me-amd)2, in which the co-reactant changes", "Thermal ALD from Ni(Me-amd)2 and H2O, in which the film or its face changes"], "conditions": "Ni(Me-amd)2 at 10 Pa for 2 s, then H2O at 100 Pa for 10 s, each followed by 5 s in vacuum.", "method": {"slab": "The slab was cut from the crystal at rev-vdW-DF2's lattice (a = 3.497 Å), and is 6.1 Å thick, with its lowest 50% of atoms held. It's a magnet in rev-vdW-DF2, with up to 0.7 μB on an atom, and the learned potentials that proposed its structures take no spin.", "dft": "Plane-wave PAW DFT in our DFT code. Each adsorbed fragment and each step was calculated alone on a slab about 11 to 14 Å wide. Learned potentials proposed poses and paths, and rev-vdW-DF2 gave the structures and the adsorbates' harmonic vibrations. r²SCAN+rVV10, optB88-vdW and RPBE are single points on those. optB88-vdW is close kin to rev-vdW-DF2, so their agreement shows little. RPBE has no dispersion, and can leave a molecule unbound on those structures, which acts as a false barrier to its landing, so its kinetics means little for bulky precursors.", "network": "The steps were listed by rule: the loss of each ligand, the scissions of small fragments, chosen transfers of H and of ligands, and the ways to volatile products. A step outside that list may be faster. A metal complex or silane that any of our cycles doses is taken only in the pose in which it lands, even where a step makes it on the face. Some have a form that is lower by 0.2 to about 2 eV, so such a step can be far too slow. A larger ligand breaks down only by the one or two routes that a rough search with the learned potential PET-MAD found easiest, and takes H in one order. That choice matters: for one Ru precursor, adding other cycles' carbon fragments cut the growth 7 to 600 times, and the precursor's own deposition thousands of times.", "rates": "Harmonic transition-state theory, on the adsorbates' own modes less a saddle's lowest, with those under 50 cm⁻¹ raised to that, and ideal gases with their full entropy. There's no tunnelling, and equivalent paths count once. Diffusion and a molecule's landing in its adsorbed state are assumed to have no barrier. An atom joins or leaves a solid, with no barrier, as a bare adatom. On a flat face a lone one usually lies well above the solid, so the last ligand may leave more easily at a real step or island. A metal atom can also do so with one of the face's O, as at a kink, and in a further run with one halogen. Either can give etching, which may or may not be real. Where DFT's layers of a compound film's own elements, or of Al or Zn, gather into islands, atoms also pass straight between those and the solids, which can speed etching as well as growth, though a step's values are a lone adatom's. Other atoms first have to leave theirs.", "simulation": "Our own mean-field rate equations, with 15 sites a nm² and nothing fitted to measurements, ran from the clean face for up to 100 cycles. Residues can go on building up for thousands, so even a growth that isn't marked as still changing may later fall, or stop. By-products never return, one with a metal, Si or B but no C or H leaves no faster than its vapour pressure in that functional allows (where it isn't also a reactant, and the calculated solids and 100 Pa of O2 can make it up; RPBE's is often many powers of ten above the others', and can give false etching), and the face keeps its structure. In a cycle, residues stay on top and block the face, and a solid that their chemical potentials favour is only noted. The precursor was also run by itself, on the steps that all its cycles on this face share, and once more with its metal's carbides, nitrides, oxides and phosphides free to grow and one atomic layer of the film within reach. Any carbon of its own can also become graphite, with no barrier, in a third such run, and in no other. In those three its own O, and its N except on a nitride, are crowded as its other fragments are. No other solid has a surface of its own, so the model can miss the growth of an oxide that ends a real window. The cycles ended sooner only where they repeated exactly, or were very slow to integrate. Any others are marked as still changing if their deposit varied by over 5% plus 0.005 atoms a nm² in the last 30, unless they swing. A swing's mean can depend on the time steps. Bare foreign adatoms that are under 1e-20 a site name no solid, unless the face also holds islands of them, or bare carbon chains.", "crowding": "A fragment's binding weakens as in DFT's layers of it, or of one with the same two or more atoms other than H, and steeply beyond the densest, which a small cell can make too sharp for a large ligand. Any other, and NH3, is raised by the layer's spreading pressure times its van der Waals footprint, and if it's volatile by at most its binding. Any attraction in DFT's layers is left out, unless single atoms gather into islands. A gas with a calculated vapour pressure counts as volatile above 1e-4 Pa, a sharp switch that can itself start or stop the growth. Only this cycle's own layers lend their curves, so another cycle on this face may crowd the same fragment differently. A molecule that may lie on top of the layer takes almost no room, so one that evaporates slowly can pile up past a layer. A metal complex's saddle is raised as its reactants are, and any other by the mean of its two sides. There are no hydrogen bonds between unlike species, so NH3 and H2O are hindered too much. In 5678 of our rev-vdW-DF2 calculations of a fragment or a saddle in a layer of another, made after this rule was chosen, the mean rise was 0.52 eV, and 0.80 eV by this rule, whose mean error was 0.50 eV (77% of the rises' mean size). 40% of those layers were of O, CO, Cl or F, and 75% on pure metals. A full layer can jam, since a step's products need their whole size in it, which can give a false lack of growth. Growth can be very sensitive to those sizes: making one residue 7% smaller cut one cycle's a hundredfold, and giving fragments that differ only in H their own sizes, in place of one, moved some onsets by over 200 K, in several functionals alike. The model also assumes that H crowds only H, that bare metal atoms crowd only each other, that a co-reactant's own O, N, halogen, Si, B, Al or Zn species crowd only each other (but for O beside a halide or oxide precursor), and that all the rest crowd each other. In DFT's layers those groups do crowd each other. The assumption stands in for a real layer's defects and for reactions on top of it, so the groups' amounts can add up to more than a real face holds. One further run has a single group. Where a layer was calculated in two cells, and its lone fragment binds more strongly in the wider one than in the narrower, that gain is left out, as is any smaller repulsion."}, "checks_against_measurements": ["This model missed our pass mark against published processes (70% of each outcome right, and temperatures within 50 K, better than guessing their median and 75% in order). So did an earlier version, whose cases guided its changes. It ran at its own doses, on flat faces, and is fitted to no case, but wasn't built blind to any. Growth counted, self-limited or not, at any temperature that the paper tried, unless one foreign solid stayed favoured. The figures are rev-vdW-DF2's. Its new cases are too few for a pass. Of 6 processes that grew the metal, it grew it in 3, but all of those are just old cases with one more dose. In 6 that grew an oxide or a nitride, it grew no metal, but nothing else either. For 7 precursors, its temperatures of decomposition were a mean 219 K from the published ones (42% of the absolute temperature; +162 K with its sign), or 120 K (23%; +40 K) if their carbon can become graphite, against 85 K for guessing their median. Many of the published ones are only upper bounds, and one is disputed. On the old cases, which are no test of the changes, it grew the metal in 19 of the 24 that did (RPBE in 4, and rev-vdW-DF2 in 2 if every adsorbate crowds every other), and wrongly in 3 of the 11 that didn't. It was off by 78 K (16%; +58 K) in 18 lowest reported temperatures of growth, against 47 K for guessing, and by 267 K (50%; +255 K) in 8 of decomposition, or 126 K (24%; +37 K) with graphite, against 86 K. Temperatures outside 50 to 650 °C count as those ends, and without graphite 9 of the 15 precursors didn't decompose below 650 °C. Most of the processes that grew the metal burn the ligands of Ru, Rh or Ir, and none confirms the model's growth from a chloride, or of a silicide or an aluminide.", "The model also missed our pass mark on published processes for Co, Cu, Ni, Pt, W and four nitrides, with no silicide or aluminide among them. They were listed beforehand, but the model was then changed after runs on closely related cycles, and a few weren't calculated. In rev-vdW-DF2 it grew the metal in 13 of 15 that did (7 if every adsorbate crowds every other, and 4 in RPBE), though two of those were only a Cu precursor's own decomposition. The count stayed at 13 until more of nitrogen's steps were added, which made it 14, but that came after these results had been seen, so the gain is no test. It grew the metal in just 2 of 12 more that had been set aside as poorer tests. It grew a conducting nitride in 2 of 10 that did, and only from 450 °C. Of 28 that gave an oxide, another nitride or nothing, it wrongly grew the conductor in 11 (4 with that crowding), and nothing in 14. With O₂ or O₃ as the only co-reactant, all 12 processes of Co, Cu, Ni and W really gave oxides, but it gave the metal in 7. It was off by a mean 122 K (23% of the absolute temperature; +89 K with its sign) in 11 lowest reported temperatures of growth, most of all on the nitrides, against 79 K for guessing their median. In 11 temperatures of decomposition, many only bounds and none on Cu or Ni, it was off by 264 K (51%; +264 K), or 135 K (26%; +84 K) with graphite, against 66 K. Those figures count as 650 °C the 2 that didn't grow below that, and the 7 that didn't decompose (1 with graphite).", "Against the tabulated enthalpies of 26 whole reactions of 12 precursors (halides, carbonyls and RuO₄), for each molecule of precursor, the mean absolute error was 1.57 eV (47% of the mean size) in rev-vdW-DF2, 1.59 (47%) in r²SCAN+rVV10, 1.94 (57%) in optB88-vdW and 1.76 (52%) in RPBE. Every one was too far uphill in every method, so the methods' spread doesn't show this error. VASP repeated three of them in all but RPBE, and was a further 0.05 to 0.36 eV uphill (2% to 13% of the error). In rev-vdW-DF2, 93 differences between them of over 0.3 eV (5.1 on average) were 15% off, and 95% had the right sign. So rev-vdW-DF2 missed our pass mark (0.5 eV and 15%). For 3 that burn two precursors' ligands, the mean absolute error was 5.53 eV (8.9% of the mean size) in rev-vdW-DF2, 4.46 (7.1%) in r²SCAN+rVV10, 5.67 (9.1%) in optB88-vdW and 4.88 (7.8%) in RPBE. So rev-vdW-DF2 missed our pass mark (the same).", "Against 15 barriers of small molecules on Ru, Rh, Ir and NiAl, derived from measurements (three are those of functionals that match molecular beams, one of them RPBE), the mean absolute error was 0.41 eV (46% of the mean size) in rev-vdW-DF2, 0.50 (55%) in r²SCAN+rVV10, 0.35 (39%) in optB88-vdW and 0.16 (18%) in RPBE. On average rev-vdW-DF2 put the 7 from the gas 0.56 eV (77%) too low, the 5 splittings on the surface 0.29 eV (31%) too low and the 3 recombinations 0.28 eV (22%) too high. In rev-vdW-DF2, 29 differences between them of over 0.2 eV (0.87 on average) were 58% off, and 86% had the right sign. So rev-vdW-DF2 missed our pass mark (0.2 eV and 25%, with differences under 50% off and 85% right in sign). RPBE met it. Trends between faces are barely tested. No measured case had a halogen, a precursor or a large ligand, or was on Mo or a silicide.", "Against 9 binding energies of H, O and small molecules on Ru, Rh and Ir, derived from measurements, the mean absolute error was 0.33 eV (29% of the mean size) in rev-vdW-DF2, 0.49 (43%) in r²SCAN+rVV10, 0.33 (29%) in optB88-vdW and 0.29 (25%) in RPBE. In rev-vdW-DF2, all of them were too strong. RPBE's error is mostly that of NH₃ and two alkanes, which it binds too weakly or not at all. In rev-vdW-DF2, 7 differences between them of over 0.2 eV (0.61 on average) were 25% off, and 100% had the right sign. So rev-vdW-DF2 missed our pass mark (0.2 eV and 25%, with differences under 50% off and 85% right in sign). Trends between faces are barely tested. No measured case had a halogen, a precursor or a large ligand, or was on Mo or a compound."], "this_network": {"fragments": 79, "steps": {"with a saddle": 125}, "layers": 17}, "how_steps_are_given": "Each functional's list is the reaction energy and the barrier (electronic, in eV), and log10 of the rate constant per second at 200, 300 and 400 °C. All are for the bare face, and count from reactants that lie apart, so crowding changes them. A rate is the constant times each reactant's coverage, and a landing's is for one site at its dose's pressure. The bonds and the prefactor are rev-vdW-DF2's, and the prefactor goes with the electronic barrier at 300 °C. The lists of fastest steps rank only scissions, chosen transfers and desorption, and not additions or most other reverse steps, which may be faster.", "cycle": {"simulation": "rev-vdW-DF2's at 375 °C", "outcome": "self-limited growth", "its last cycle's balance for each Ni atom, to two figures, without traces but with side reactions, which an endless supply of gas can make huge": "Ni(Me-amd)2(g) + 5.9 H2O(g) → Ni(s) + 1.9 CO2(g) + 4 HCN(g) + 2.1 CO(g) + 13 H2(g)", "route": "One closed route along that cycle's net flows, for one unit of Ni. Others run beside it, so its net reaction needn't be the balance.", "net": {"reaction": "Ni(Me-amd)2(g) + 8 H2O(g) → Ni(s) + 4 CO2(g) + 4 HCN(g) + 15 H2(g)", "electronic energy, and free energy at 200, 300 and 400 °C with each gas at 1 bar, in eV": {"rev-vdW-DF2": [10.34, -0.94, -2.65, -4.39], "r²SCAN+rVV10": [11.95, 0.67, -1.04, -2.78], "optB88-vdW": [9.66, -1.62, -3.32, -5.07], "RPBE": [8.79, -2.5, -4.2, -5.94]}, "agreement": "The functionals agree on the sign at 300 °C, where they differ by up to 3.16 eV, or 113% of its mean size.", "by_other_methods": {"about": "Enthalpy at 298 K, partly from measurement. The gases and the solid's free atoms are in each method, in Gaussians, with rev-vdW-DF2's vibrations. The atoms condense by their elements' measured enthalpies of sublimation (CRC Handbook, 2000), and a compound forms from its elements in rev-vdW-DF2. It has no spin–orbit coupling, whose lowering of a heavy atom would put deposition further downhill. No rate or simulation uses it. Against the tabulated enthalpies of 12 reductions of gaseous halides and oxides by H₂, the mean absolute error was 0.46 eV (20% of the mean size) in ωB97M-V, 0.55 (23%) in ωB97M(2) and 0.35 (15%) in CCSD(T). So ωB97M-V missed our pass mark (0.5 eV and 15%). On the 26 reactions by which the slabs' methods were checked, the mean absolute error was 0.72 eV (21% of the mean size) in ωB97M-V, 0.85 (25%) in ωB97M(2) and 0.32 (9.4%) in CCSD(T). On the 3 that burn ligands, the mean absolute error was 1.68 eV (2.7% of the mean size) in ωB97M-V, 1.68 (2.7%) in ωB97M(2) and 0.32 (2.1%) in CCSD(T) (on the 1 that gave a value). No scored case had Rh or Ir. The double hybrid ωB97M(2) can break down on Ni and Co complexes: it gives 4.0 eV for Ni(CO)4 → Ni + 4 CO, over twice CCSD(T)'s 1.9. No scored case had Co.", "enthalpy_at_25_°C_eV": {"CCSD(T)": 8.19, "ωB97M-V": 8.23, "ωB97M(2)": 8.5}}}, "doses": [{"dose": "Ni(Me-amd)2", "sum": "Ni(Me-amd)2(g) → Ni(s) + 4 HCN(g) + 7 H2(g) + 2 C2*", "steps": [{"step": "Ni(Me-amd)2(g) → Ni(Me-amd)2*", "rev-vdW-DF2": [-3.37, 0.0, 3.7, 3.7, 3.7], "r²SCAN+rVV10": [-3.81, 0.0, 3.7, 3.7, 3.7], "optB88-vdW": [-3.37, 0.0, 3.7, 3.7, 3.7], "RPBE": [0.29, 0.29, -11.0, -10.4, -9.9]}, {"step": "Ni(Me-amd)2* → Ni(CH3NC(CH3)NCH2)(Me-amd)* + H*", "rev-vdW-DF2": [-0.22, 0.6, 8.1, 9.0, 9.6], "r²SCAN+rVV10": [-0.15, 0.65, 7.5, 8.5, 9.2], "optB88-vdW": [-0.14, 0.7, 7.0, 8.1, 8.9], "RPBE": [-0.05, 0.75, 6.5, 7.7, 8.5], "bonds_at_the_saddle": "C–H 1.52 Å", "log10_prefactor": 14.3}, {"step": "Ni(CH3NC(CH3)NCH2)(Me-amd)* → Ni(Me-amd)* + CH3NC(CH3)NCH2*", "note": "Its top is the highest of several saddles.", "rev-vdW-DF2": [0.31, 0.99, 4.6, 6.4, 7.7], "r²SCAN+rVV10": [0.08, 0.76, 7.0, 8.5, 9.5], "optB88-vdW": [0.18, 0.97, 4.9, 6.7, 7.9], "RPBE": [-0.65, 0.55, 9.3, 10.3, 11.1], "bonds_at_the_saddle": "Ni–N 2.63 Å", "log10_prefactor": 15.2}, {"step": "Ni(Me-amd)* → Ni* + Me-amd*", "rev-vdW-DF2": [0.19, 0.41, 8.8, 9.5, 10.0], "r²SCAN+rVV10": [0.18, 0.51, 7.7, 8.6, 9.3], "optB88-vdW": [0.21, 0.4, 8.9, 9.6, 10.1], "RPBE": [0.19, 0.33, 9.6, 10.2, 10.6], "bonds_at_the_saddle": "Ni–N 3.47 Å", "log10_prefactor": 13.1}, {"step": "Me-amd* → CH3NC(CH3)NCH2* + H*", "rev-vdW-DF2": [-0.19, 0.55, 8.7, 9.5, 10.1], "r²SCAN+rVV10": [-0.1, 0.64, 7.8, 8.7, 9.4], "optB88-vdW": [-0.12, 0.65, 7.6, 8.6, 9.3], "RPBE": [-0.04, 0.69, 7.3, 8.3, 9.1], "bonds_at_the_saddle": "C–H 1.52 Å", "log10_prefactor": 14.4}, {"step": "CH3NC(CH3)NCH2* → CH3NC(CH3)NCH* + H*", "times": "2", "rev-vdW-DF2": [-0.09, 0.57, 8.6, 9.4, 10.0], "r²SCAN+rVV10": [-0.03, 0.6, 8.2, 9.1, 9.8], "optB88-vdW": [0.01, 0.68, 7.4, 8.5, 9.2], "RPBE": [0.04, 0.68, 7.4, 8.5, 9.2], "bonds_at_the_saddle": "C–H 1.62 Å", "log10_prefactor": 14.4}, {"step": "CH3NC(CH3)NCH* → CH3NC(CH3)NC* + H*", "times": "2", "rev-vdW-DF2": [-0.38, 0.49, 9.2, 9.9, 10.4], "r²SCAN+rVV10": [-0.22, 0.64, 7.6, 8.6, 9.3], "optB88-vdW": [-0.38, 0.5, 9.0, 9.8, 10.3], "RPBE": [-0.53, 0.31, 11.1, 11.5, 11.7], "bonds_at_the_saddle": "C–H 1.45 Å", "log10_prefactor": 14.2}, {"step": "CH3NC(CH3)NC* → CH2NC(CH3)NC* + H*", "times": "2", "rev-vdW-DF2": [0.06, 0.78, 5.8, 6.9, 7.8], "r²SCAN+rVV10": [0.16, 0.83, 5.2, 6.5, 7.4], "optB88-vdW": [0.13, 0.89, 4.6, 6.0, 6.9], "RPBE": [0.33, 1.03, 3.2, 4.8, 5.9], "bonds_at_the_saddle": "C–H 1.54 Å", "log10_prefactor": 13.8}, {"step": "CH2NC(CH3)NC* → CHNC(CH3)NC* + H*", "times": "2", "rev-vdW-DF2": [-0.18, 0.5, 9.0, 9.7, 10.2], "r²SCAN+rVV10": [-0.24, 0.44, 9.7, 10.3, 10.7], "optB88-vdW": [-0.07, 0.62, 7.7, 8.7, 9.4], "RPBE": [-0.06, 0.67, 7.2, 8.3, 9.0], "bonds_at_the_saddle": "C–H 1.64 Å", "log10_prefactor": 14.1}, {"step": "CHNC(CH3)NC* → CNC(CH3)NC* + H*", "times": "2", "rev-vdW-DF2": [-0.72, 0.18, 13.0, 13.1, 13.1], "r²SCAN+rVV10": [-0.7, 0.17, 13.0, 13.1, 13.1], "optB88-vdW": [-0.7, 0.22, 12.5, 12.8, 12.9], "RPBE": [-0.85, 0.03, 13.0, 13.1, 13.1], "bonds_at_the_saddle": "C–H 1.44 Å", "log10_prefactor": 14.6}, {"step": "CNC(CH3)NC* → CNC(CH2)NC* + H*", "times": "2", "rev-vdW-DF2": [0.64, 1.73, -4.0, -1.2, 0.9], "r²SCAN+rVV10": [0.63, 1.79, -4.7, -1.7, 0.4], "optB88-vdW": [0.65, 1.74, -4.2, -1.3, 0.8], "RPBE": [0.76, 2.08, -7.8, -4.3, -1.8], "bonds_at_the_saddle": "C–H 1.83 Å", "log10_prefactor": 14.0}, {"step": "CNC(CH2)NC* → CH2CNC* + CN*", "times": "2", "rev-vdW-DF2": [0.76, 1.44, -1.5, 1.1, 2.8], "r²SCAN+rVV10": [0.4, 1.38, -0.8, 1.6, 3.3], "optB88-vdW": [0.84, 1.5, -2.1, 0.6, 2.4], "RPBE": [1.3, 1.95, -6.9, -3.4, -0.9], "bonds_at_the_saddle": "C–N 1.92 Å", "log10_prefactor": 13.8}, {"step": "CH2CNC* → CH2C* + CN*", "times": "2", "rev-vdW-DF2": [-0.59, 0.42, 9.3, 10.0, 10.6], "r²SCAN+rVV10": [-0.79, 0.41, 9.4, 10.2, 10.7], "optB88-vdW": [-0.61, 0.4, 9.5, 10.2, 10.7], "RPBE": [-0.59, 0.4, 9.5, 10.3, 10.8], "bonds_at_the_saddle": "N–C 1.84 Å", "log10_prefactor": 13.7}, {"step": "CH2C* → CHC* + H*", "times": "2", "rev-vdW-DF2": [-0.03, 0.84, 5.4, 6.7, 7.6], "r²SCAN+rVV10": [-0.11, 0.75, 6.3, 7.5, 8.3], "optB88-vdW": [0.08, 0.96, 4.1, 5.6, 6.7], "RPBE": [0.16, 1.01, 3.6, 5.2, 6.4], "bonds_at_the_saddle": "C–H 1.34 Å", "log10_prefactor": 14.1}, {"step": "CHC* → C2* + H*", "times": "2", "rev-vdW-DF2": [0.51, 1.3, 1.0, 3.1, 4.7], "r²SCAN+rVV10": [0.42, 1.28, 1.2, 3.3, 4.8], "optB88-vdW": [0.53, 1.35, 0.4, 2.6, 4.2], "RPBE": [0.57, 1.35, 0.4, 2.7, 4.3], "bonds_at_the_saddle": "C–H 1.46 Å", "log10_prefactor": 14.5}, {"step": "CN* + H* → HCN*", "times": "4", "rev-vdW-DF2": [-0.07, 1.0, 3.3, 5.2, 6.5], "r²SCAN+rVV10": [0.06, 1.1, 2.3, 4.3, 5.7], "optB88-vdW": [-0.07, 1.02, 3.1, 5.0, 6.3], "RPBE": [-0.09, 1.0, 3.3, 5.2, 6.5], "bonds_at_the_saddle": "C–H 1.66 Å", "log10_prefactor": 13.9}, {"step": "HCN* → HCN(g)", "times": "4", "rev-vdW-DF2": [1.7, 1.7, -0.9, 2.2, 4.3], "r²SCAN+rVV10": [1.92, 1.92, -3.2, 0.3, 2.7], "optB88-vdW": [1.55, 1.55, 0.7, 3.5, 5.4], "RPBE": [0.83, 0.83, 8.3, 9.8, 10.8], "log10_prefactor": 17.1}, {"step": "2 H* → H2*, with no saddle by assumption", "times": "7", "note": "Many starts of H2* fell apart as they relaxed on the learned potential PET-MAD, so the simulation lets it split and rejoin with no saddle, beside any path that has one. DFT didn't test that.", "reaction_energy_eV": {"rev-vdW-DF2": 0.82, "r²SCAN+rVV10": 0.85, "optB88-vdW": 0.79, "RPBE": 0.76}}, {"step": "H2* → H2(g)", "times": "7", "rev-vdW-DF2": [0.26, 0.26, 11.8, 12.2, 12.4], "r²SCAN+rVV10": [0.35, 0.35, 10.9, 11.4, 11.7], "optB88-vdW": [0.2, 0.2, 12.5, 12.7, 12.9], "RPBE": [0.0, 0.0, 13.0, 13.1, 13.1], "log10_prefactor": 14.4}, {"step": "Ni* → Ni(s)", "reaction_energy_eV": {"rev-vdW-DF2": -1.17, "r²SCAN+rVV10": -1.26, "optB88-vdW": -1.11, "RPBE": -1.05}}]}, {"dose": "H2O", "sum": "8 H2O(g) + 2 C2* → 4 CO2(g) + 8 H2(g)", "steps": [{"step": "H2O(g) → H2O*", "times": "8", "rev-vdW-DF2": [-0.44, 0.0, 5.3, 5.2, 5.2], "r²SCAN+rVV10": [-0.59, 0.0, 5.3, 5.2, 5.2], "optB88-vdW": [-0.46, 0.0, 5.3, 5.2, 5.2], "RPBE": [-0.05, 0.0, 3.5, 3.6, 3.8]}, {"step": "CCO* → CO* + C*", "times": "2", "rev-vdW-DF2": [-0.28, 0.92, 3.3, 4.9, 6.0], "r²SCAN+rVV10": [-0.11, 1.04, 2.0, 3.9, 5.1], "optB88-vdW": [-0.22, 0.98, 2.6, 4.3, 5.5], "RPBE": [0.0, 1.12, 1.1, 3.1, 4.5], "bonds_at_the_saddle": "C–C 1.82 Å", "log10_prefactor": 13.0}, {"step": "CO2* → CO2(g)", "times": "4", "rev-vdW-DF2": [0.15, 0.15, 12.5, 12.6, 12.7], "r²SCAN+rVV10": [0.22, 0.22, 11.8, 12.0, 12.2], "optB88-vdW": [0.21, 0.21, 11.9, 12.1, 12.3], "RPBE": [-0.08, 0.0, 13.0, 13.1, 13.1], "log10_prefactor": 14.0}, {"step": "C2* + O* → CCO*", "times": "2", "rev-vdW-DF2": [-0.54, 1.76, -5.3, -2.1, 0.2], "r²SCAN+rVV10": [-0.28, 1.91, -7.0, -3.5, -1.0], "optB88-vdW": [-0.6, 1.76, -5.4, -2.1, 0.2], "RPBE": [-1.0, 1.76, -5.4, -2.1, 0.2], "bonds_at_the_saddle": "C–O 1.77 Å", "log10_prefactor": 13.4}, {"step": "H2* → H2(g)", "times": "8", "values": "as above"}, {"step": "H2O* + O* → 2 OH*", "times": "8", "rev-vdW-DF2": [-0.25, 0.35, 8.7, 9.2, 9.6], "r²SCAN+rVV10": [-0.7, 0.13, 11.0, 11.1, 11.2], "optB88-vdW": [-0.26, 0.33, 8.9, 9.4, 9.8], "RPBE": [0.01, 0.45, 7.6, 8.3, 8.8], "bonds_at_the_saddle": "O–H 1.65 Å, H–O 1.02 Å", "log10_prefactor": 12.3}, {"step": "OH* → H* + O*", "times": "16", "rev-vdW-DF2": [-0.22, 1.03, 4.0, 5.6, 6.8], "r²SCAN+rVV10": [-0.03, 1.27, 1.5, 3.6, 5.0], "optB88-vdW": [-0.19, 1.09, 3.4, 5.1, 6.3], "RPBE": [-0.18, 1.05, 3.9, 5.5, 6.7], "bonds_at_the_saddle": "O–H 1.32 Å", "log10_prefactor": 14.7}, {"step": "C* + O* → CO*", "times": "2", "rev-vdW-DF2": [-1.17, 1.65, -4.0, -1.0, 1.2], "r²SCAN+rVV10": [-1.05, 1.74, -5.0, -1.8, 0.5], "optB88-vdW": [-1.19, 1.65, -4.0, -1.0, 1.2], "RPBE": [-1.51, 1.6, -3.4, -0.5, 1.6], "bonds_at_the_saddle": "C–O 1.83 Å", "log10_prefactor": 13.6}, {"step": "CO* + O* → CO2*", "times": "4", "rev-vdW-DF2": [1.13, 1.62, -3.8, -0.8, 1.4], "r²SCAN+rVV10": [1.22, 1.52, -2.7, 0.1, 2.1], "optB88-vdW": [1.07, 1.62, -3.7, -0.7, 1.4], "RPBE": [0.49, 1.59, -3.4, -0.5, 1.6], "bonds_at_the_saddle": "O–C 1.59 Å", "log10_prefactor": 13.5}, {"step": "2 H* → H2*, with no saddle by assumption", "times": "8", "values": "as above"}]}]}, "competing_reactions": {"fastest_steps_of_each_reactant_and_ligand": {"Ni(Me-amd)2*": [{"step": "Ni(Me-amd)2* → Ni(CH3NC(CH3)NCH2)(Me-amd)* + H*", "values": "as above"}, {"step": "Ni(Me-amd)2* → Ni(Me-amd)* + Me-amd*", "rev-vdW-DF2": [0.27, 0.94, 5.5, 7.3, 8.5], "r²SCAN+rVV10": [0.03, 0.78, 7.2, 8.7, 9.7], "optB88-vdW": [0.16, 0.85, 6.5, 8.1, 9.2], "RPBE": [-0.67, 0.32, 12.1, 12.7, 13.1], "bonds_at_the_saddle": "Ni–N 2.97 Å", "log10_prefactor": 15.6}, {"step": "Ni(Me-amd)2* + H* → Ni(Me-amd)* + HMe-amd*", "note": "Its top is the highest of several saddles.", "rev-vdW-DF2": [0.55, 1.54, -0.5, 2.4, 4.4], "r²SCAN+rVV10": [0.49, 1.59, -1.0, 2.0, 4.0], "optB88-vdW": [0.45, 1.5, -0.1, 2.7, 4.7], "RPBE": [-0.2, 1.07, 4.5, 6.5, 7.9], "bonds_at_the_saddle": "Ni–N 1.96 Å, N–H 1.43 Å", "log10_prefactor": 15.9}, {"step": "Ni(Me-amd)2* → Ni(Me-amd)2(g)", "rev-vdW-DF2": [3.37, 3.37, -11.2, -5.0, -0.6], "r²SCAN+rVV10": [3.81, 3.81, -15.9, -8.9, -4.0], "optB88-vdW": [3.37, 3.37, -11.2, -5.0, -0.7], "RPBE": [-0.29, 0.0, 13.0, 13.1, 13.1], "log10_prefactor": 24.6}], "H2O*": [{"step": "H2O* → H2O(g)", "rev-vdW-DF2": [0.44, 0.44, 10.6, 11.2, 11.6], "r²SCAN+rVV10": [0.59, 0.59, 9.0, 9.9, 10.5], "optB88-vdW": [0.46, 0.46, 10.4, 11.0, 11.5], "RPBE": [0.05, 0.05, 13.0, 13.1, 13.1], "log10_prefactor": 15.1}, {"step": "Me-amd* + H2O* → HMe-amd* + OH*", "rev-vdW-DF2": [-0.19, 0.22, 9.1, 9.3, 9.4], "r²SCAN+rVV10": [-0.28, 0.37, 7.6, 8.0, 8.3], "optB88-vdW": [-0.16, 0.26, 8.8, 9.0, 9.1], "RPBE": [0.29, 0.63, 4.8, 5.7, 6.3], "bonds_at_the_saddle": "O–H 1.24 Å, N–H 1.28 Å", "log10_prefactor": 11.3}, {"step": "H2O* + O* → 2 OH*", "values": "as above"}], "Me-amd*": [{"step": "Me-amd* → CH3NC(CH3)NCH2* + H*", "values": "as above"}, {"step": "Me-amd* + H2O* → HMe-amd* + OH*", "values": "as above"}]}, "the_precursor_alone": {"about": "One dose and purge of the precursor on the clean face at 400 °C, in rev-vdW-DF2's simulation.", "gases_given_off_less_taken_up_per_nm2": {"H2(g)": 17, "HCN(g)": 9.5, "Ni(Me-amd)2(g)": -2.4, "C2H2(g)": 0.02}, "left_on_each_nm2": {"C2*": 4.7, "C*": 0.093}, "one_of_its_routes": "Ni(Me-amd)2(g) → Ni(s) + 4 HCN(g) + 7 H2(g) + 2 C2*", "steps": [{"step": "Ni(Me-amd)2(g) → Ni(Me-amd)2*", "values": "as above"}, {"step": "Ni(Me-amd)2* → Ni(CH3NC(CH3)NCH2)(Me-amd)* + H*", "values": "as above"}, {"step": "Ni(CH3NC(CH3)NCH2)(Me-amd)* → Ni(Me-amd)* + CH3NC(CH3)NCH2*", "values": "as above"}, {"step": "Ni(Me-amd)* → Ni* + Me-amd*", "values": "as above"}, {"step": "Me-amd* → CH3NC(CH3)NCH2* + H*", "values": "as above"}, {"step": "CH3NC(CH3)NCH2* → CH3NC(CH3)NCH* + H*", "times": "2", "values": "as above"}, {"step": "CH3NC(CH3)NCH* → CH3NC(CH3)NC* + H*", "times": "2", "values": "as above"}, {"step": "CH3NC(CH3)NC* → CH2NC(CH3)NC* + H*", "times": "2", "values": "as above"}, {"step": "CH2NC(CH3)NC* → CHNC(CH3)NC* + H*", "times": "2", "values": "as above"}, {"step": "CHNC(CH3)NC* → CNC(CH3)NC* + H*", "times": "2", "values": "as above"}, {"step": "CNC(CH3)NC* → CNC(CH2)NC* + H*", "times": "2", "values": "as above"}, {"step": "CNC(CH2)NC* → CH2CNC* + CN*", "times": "2", "values": "as above"}, {"step": "CH2CNC* → CH2C* + CN*", "times": "2", "values": "as above"}, {"step": "CH2C* → CHC* + H*", "times": "2", "values": "as above"}, {"step": "CHC* → C2* + H*", "times": "2", "values": "as above"}, {"step": "CN* + H* → HCN*", "times": "4", "values": "as above"}, {"step": "HCN* → HCN(g)", "times": "4", "values": "as above"}, {"step": "2 H* → H2*, with no saddle by assumption", "times": "7", "values": "as above"}, {"step": "H2* → H2(g)", "times": "7", "values": "as above"}, {"step": "Ni* → Ni(s)", "values": "as above"}]}, "by_thermodynamics": {"about": "Each reactant's most favourable overall reaction by itself or with the film, whatever its rate, among the calculated solids and this network's gases, by rev-vdW-DF2's free energy at 300 °C.", "Ni(Me-amd)2": {"reaction": "Ni(Me-amd)2(g) → Ni(s) + 7/2 C(s) + 2 N2(g) + 9/2 CH4(g)", "electronic energy, and free energy at 200, 300 and 400 °C with each gas at 1 bar, in eV": {"rev-vdW-DF2": [-3.62, -7.42, -8.11, -8.79], "r²SCAN+rVV10": [-3.66, -7.45, -8.15, -8.83], "optB88-vdW": [-3.75, -7.54, -8.24, -8.92], "RPBE": [-4.39, -8.19, -8.88, -9.56]}, "agreement": "The functionals agree on the sign at 300 °C, where they differ by up to 0.77 eV, or 9% of its mean size."}, "H2O": "none"}, "decomposition_in_the_gas": {"method": "Single points in Gaussian bases in our DFT code, on PBE0-D3(BJ) structures, for the single steps that a search with the learned potential OrbMol-v2 found likeliest. Saddles have transition-state theory's rates, and bonds that break without one a ceiling, from rejoining at every collision. The rates are for 10 Pa of the vapour in 100 Pa of N2, and are forward ones alone, so less is lost where the products rejoin. Surfaces, chains and routes of several steps aren't counted, and can be far faster. Against 5 measured rates of silanes' and aluminium alkyls' eliminations at high pressure, the rates were off by a mean factor of 18.1 in ωB97M-V, 19.8 in PBE0-D3(BJ) and 86.0 in r²SCAN-D4. As free-energy barriers, in ωB97M-V, 8 differences between them of over 0.2 eV (0.68 on average) were 29% off, and 100% had the right sign. So ωB97M-V missed our pass mark (tenfold, with differences under 50% off and 85% right in sign). No transition metal's rate was checked, nor the slowing at low pressure. These rates aren't in the simulation.", "Ni(Me-amd)2": {"fastest_at_400_°C": "Ni(Me-amd)2 → NiH(Me-amd) + CH3NC(CH3)NCH2", "doubts": ["Some of these results are doubtful; see the notes after them."], "log10 of a ceiling on the calculated channels' forward rate per second at 200, 300 and 400 °C": {"ωB97M-V": [-7.4, -2.3, 1.3], "PBE0-D3(BJ)": [-8.8, -3.4, 0.4], "r²SCAN-D4": [-7.5, -3.5, -0.3], "ωB97M(2)": [-10.5, -4.7, -1.8], "CCSD(T)": [-9.3, -5.1, -1.8]}, "notes_on_the_results": {"doubts": ["The fastest channel, Ni(Me-amd)2 → NiH(Me-amd) + CH3NC(CH3)NCH2, needs a change of spin, so its real rate may be lower by many powers of ten.", "ωB97M-V's energy of Ni(Me-amd)2 → NiH(Me-amd) + CH3NC(CH3)NCH2 is 43 kJ/mol below CCSD(T)'s 326 (both electronic), so the main value is unsure.", "The energy of Ni(Me-amd)2 → NiH(Me-amd) + CH3NC(CH3)NCH2 by ωB97M(2) lies 43 kJ/mol outside the other functionals' 283 to 305 (all electronic). Either side may be wrong."]}}, "H2O": {"fastest_at_400_°C": "H2O → OH + H", "log10 of a ceiling on the calculated channels' forward rate per second at 200, 300 and 400 °C": {"ωB97M-V": [-45.4, -36.0, -29.4], "PBE0-D3(BJ)": [-44.1, -35.0, -28.5], "r²SCAN-D4": [-44.1, -34.9, -28.5], "ωB97M(2)": [-45.7, -36.3, -29.6], "CCSD(T)": [-45.7, -36.3, -29.6]}}}}, "simulated_growth": {"about": "Simulated every 25 °C. Growth is the metal's atoms a nm² in the last cycle, and counts from 0.15. It's unlimited, as in chemical vapour deposition, if it's over 30 or if a dose of the precursor by itself still deposits over a quarter as much after 200 to 1,900 s of it, on the shared steps, which lack any traps or routes that this cycle's add. That deposit may then still be changing, by tenfold or more. What one reactant deposits otherwise is named at about that share, and etching is a net loss of the metal. Such rates assume an endless supply of gas. Self-limited growth needn't be saturated, since the cycle may clear the residues that stop a reactant by itself. A window is where growth is self-limited, the metal's share of the deposit is within 9 at.% of the film's, the precursor doesn't go on depositing with its residues, and no foreign solid is named. One is named only if it's favoured at the end of every dose (in unlimited growth, of the precursor's), among the elements and the incomplete set of compounds, nearly all binary, that were calculated. The face also has to hold over one atom a nm² of each of its foreign elements, even if only in whole ligands, so a solid may be favoured within a window too. Of several, the one that gains most for each of its atoms is named, though another may be more stable. All four functionals put every checked deposition from a halide, a carbonyl or RuO4 too far uphill, by about half of its enthalpy's mean size, so a lack of growth, or etching, may be false even where they agree.", "doubt": "With no Hubbard U, rev-vdW-DF2 forms NiO from its elements with a static energy of -1.50 eV, 40% less in size than r²SCAN+rVV10's -2.51, so it may miss an oxide. The precursor's carbon has no sink in the model's main runs, so any that stays shuts the face, and limits the growth by assumption. A lack of deposition by the precursor alone, or a window's upper end, is therefore no sign that it's stable. In the other limit, if its carbon can also become graphite with no barrier, which may be too easy, the precursor alone first goes on depositing at 300 °C in rev-vdW-DF2. Only bare C atoms and chains become graphite, so any other fragments can jam the face, and delay that by over 100 K. Whether rev-vdW-DF2 has a window rests on which adsorbates are assumed to crowd each other.", "rev-vdW-DF2": {"outcomes": {"50 °C": "no growth of Ni", "75 to 250 °C": "no growth of Ni, with solid C favoured", "275 to 325 °C": "self-limited growth, with solid C favoured", "350 to 650 °C": "self-limited growth"}, "°C": [100, 150, 200, 250, 300, 350, 400], "Ni in a cycle": [0, 0, 0, 0.065, 1.1, 2.3, 4.0], "Ni from the precursor alone, with no sink for its carbon": [0, 0, 0, 0, 0, 0, 0], "Ni from the precursor alone, if its residues can form solids, and its carbon graphite, with no barrier": [0, 0, 0, 0.014, 0.46, 2.5, 13], "C left in broken ligands by its first dose": [12, 12, 12, 12, 11, 7.5, 9.5], "at_250_°C_where_the_cycles_give_no_growth": {"left_on_each_nm2": {"O*": 7.8, "CNC(CH3)NC*": 2.9, "CN*": 0.17}, "most_limiting_step": "CNC(CH3)NC* → CNC(CH2)NC* + H*, in the dose and purge of H2O. Its barrier on the bare face is 1.73 eV. Made ten times faster both ways, it raises the growth a few cycles later from 0.065 to 0.14, the most of 31 tried that pile up no residue. Over the last 20 of 200 more cycles the mean growth is 0.14 with that haste, and 0.065 without."}}, "r²SCAN+rVV10": {"outcomes": {"50 °C": "no growth of Ni", "75 °C": "no growth of Ni, with solid NiO favoured", "100 to 275 °C": "no growth of Ni, with solid C favoured", "300 to 350 °C": "self-limited growth, with solid C favoured", "375 to 650 °C": "self-limited growth"}, "°C": [100, 150, 200, 250, 300, 350, 400], "Ni in a cycle": [0, 0, 0, 0.022, 0.54, 1.8, 3.1], "Ni from the precursor alone, with no sink for its carbon": [0, 0, 0, 0, 0, 0, 0], "Ni from the precursor alone, if its residues can form solids, and its carbon graphite, with no barrier": [0, 0, 0, 0.0083, 0.18, 1.8, 8.4], "C left in broken ligands by its first dose": [15, 15, 15, 14, 12, 9.0, 9.4], "at_275_°C_where_the_cycles_give_no_growth": {"left_on_each_nm2": {"O*": 7.6, "CNC(CH3)NC*": 3.1, "CN*": 0.11}, "most_limiting_step": "CNC(CH3)NC* → CNC(CH2)NC* + H*, in the dose and purge of H2O. Its barrier on the bare face is 1.79 eV. Made ten times faster both ways, it raises the growth a few cycles later from 0.12 to 0.45, the most of 31 tried that pile up no residue. Over the last 20 of 200 more cycles the mean growth is 0.45 with that haste, and 0.12 without."}}, "optB88-vdW": {"outcomes": {"50 °C": "no growth of Ni", "75 to 250 °C": "no growth of Ni, with solid C favoured", "275 to 325 °C": "self-limited growth, with solid C favoured", "350 to 650 °C": "self-limited growth"}, "°C": [100, 150, 200, 250, 300, 350, 400], "Ni in a cycle": [0, 0, 0, 0.046, 0.94, 2.1, 4.1], "Ni from the precursor alone, with no sink for its carbon": [0, 0, 0, 0, 0.017, 0, 0], "Ni from the precursor alone, if its residues can form solids, and its carbon graphite, with no barrier": [0, 0, 0, 0.0057, 0.35, 2.0, 8.5], "C left in broken ligands by its first dose": [12, 12, 12, 12, 11, 7.1, 9.4], "at_250_°C_where_the_cycles_give_no_growth": {"left_on_each_nm2": {"O*": 8.6, "CNC(CH3)NC*": 2.8, "CNC(CH2)NC*": 0.15, "CN*": 0.13}, "most_limiting_step": "CNC(CH3)NC* → CNC(CH2)NC* + H*, in the dose and purge of Ni(Me-amd)2. Its barrier on the bare face is 1.74 eV. Made ten times faster both ways, it raises the growth a few cycles later from 0.046 to 0.079, the most of 33 tried that pile up no residue. Over the last 20 of 200 more cycles the mean growth is 0.074 with that haste, and 0.045 without."}}, "RPBE": {"outcomes": {"50 to 650 °C": "no growth of Ni"}, "°C": [100, 150, 200, 250, 300, 350, 400], "Ni in a cycle": [0, 0, 0, 0, 0, 0, 0], "Ni from the precursor alone, with no sink for its carbon": [0, 0, 0, 0, 0, 0, 0], "Ni from the precursor alone, if its residues can form solids, and its carbon graphite, with no barrier": [0, 0, 0, 0, 0, 0, 0], "C left in broken ligands by its first dose": [0, 0, 0, 0, 0, 0, 0], "at_400_°C_where_the_cycles_give_no_growth": {"left_on_each_nm2": {"O*": 4.8}}}, "rev-vdW-DF2, if every adsorbate crowds every other": {"50 °C": "no growth of Ni", "75 to 275 °C": "no growth of Ni, with solid C favoured", "300 °C": "no growth of Ni", "325 to 400 °C": "no growth of Ni, with solid NiO favoured", "425 to 650 °C": "no growth of Ni"}}, "one_simulated_cycle": {"about": "Cycle 3 of rev-vdW-DF2's simulation at 375 °C, on each nm². Only the largest amounts are given.", "doses": [{"dose": "Ni(Me-amd)2", "gases_given_off_less_taken_up": {"H2(g)": 22, "HCN(g)": 14, "CO(g)": 5.1, "Ni(Me-amd)2(g)": -3.4, "H2O(g)": 1.8, "CO2(g)": 1.2, "C2H2(g)": 0.011}, "left_after_its_purge": {"C2*": 3.5, "C*": 0.13, "O*": 0.082}}, {"dose": "H2O", "gases_given_off_less_taken_up": {"H2(g)": 22, "H2O(g)": -22, "CO2(g)": 5.3, "CO(g)": 2.0, "O2(g)": 0.0055}, "left_after_its_purge": {"O*": 9.4}}]}, "simulated_window_up_to_400_°C": {"rev-vdW-DF2": "350 to 400 °C", "r²SCAN+rVV10": "375 to 400 °C", "optB88-vdW": "350 to 400 °C", "RPBE": "none", "agreement": "The functionals disagree on whether there is one.", "rev-vdW-DF2, if every adsorbate crowds every other": "none", "what the precursor's own deposition leaves of each window if its carbon can also become graphite with no barrier": {"rev-vdW-DF2": "none", "r²SCAN+rVV10": "none", "optB88-vdW": "none"}, "caveat": "Within rev-vdW-DF2's window, a long dose of the precursor by itself favours solid C. It might go on decomposing on that solid, which the model can't show, so a real window may end far lower.", "solids_within_a_cycle": "At 375 °C rev-vdW-DF2 favours solid C after Ni(Me-amd)2, by 0.98 eV an atom; and NiO after H2O, by 0.08 eV an atom. The model keeps such atoms on top, for another dose to remove, so a real film may be less pure, or that solid.", "self-limited growth, without the window's other conditions": {"rev-vdW-DF2": "275 to 400 °C", "r²SCAN+rVV10": "300 to 400 °C", "optB88-vdW": "275 to 400 °C", "RPBE": "none"}}}